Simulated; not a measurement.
{"formula": "Li3TlRh2O6", "space_group": "C2/m", "property": "spin–orbit splittings at the band edges", "method": {"name": "r²SCAN with spin–orbit coupling", "program": "dft", "known_error": "In our tests on 11 semiconductors with no atom heavier than tellurium, r²SCAN's split-off energies were typically 5% under the measured ones (in Carrier and Wei, arXiv:cond-mat/0403409), while its gaps are usually too narrow, and its spin splittings have had only one test against measurement (Sakano et al., arXiv:1205.3005)."}, "notes": ["The bands, and so the gap, were made self-consistent with spin–orbit coupling, with no atom moved.", "The crystal has an inversion, which with time reversal keeps every level twofold, so no band's spins are split.", "Coordinates of k are in the reciprocal axes of the conventional cell.", "The remaining notes are on the crystal's structure and ground state.", "In our tests on compounds of Rh, Ir, Pd, Pt or Au with oxygen or a halogen, the gap in r²SCAN was typically 30 to 50% narrower than HSE06's, which may itself be too wide."], "values": {"r²SCAN_gap_without_the_coupling_eV": 1.74, "r²SCAN_gap_with_the_coupling_eV": 1.71, "valence_top_at": "zone-boundary point k = (0, 1, 0)", "conduction_bottom_at": "Γ", "valence_spin_splitting_meV": 0, "valence_spin_splitting_coefficient_α_eV_Å": 0, "conduction_spin_splitting_meV": 0, "conduction_spin_splitting_coefficient_α_eV_Å": 0}, "structure": {"cell": {"a": 5.401, "b": 9.533, "c": 5.073, "beta": 108.33}, "sites": [["Li", "2a", 0, 0, 0], ["Li", "4g", 0, 0.3078, 0], ["Tl", "2d", 0, 0.5, 0.5], ["Rh", "4h", 0, 0.1661, 0.5], ["O", "4i", 0.2048, 0, 0.7325], ["O", "8j", 0.2471, 0.3194, 0.733]], "relaxed_in": "r²SCAN", "starting_structure": "a calculated one from the Alexandria database"}, "ground_state": {"method": "r²SCAN", "program": "dft", "energy_above_hull_meV_per_atom": 48, "magnetic_order": "none"}, "notes_on_the_results": {"notes": ["Without the coupling, neither edge is a threefold level that lies clear of the other bands, so no split-off energy is given."]}, "run_times": {"this_property": ["r²SCAN+SOC single point with band energies (12 atoms, 80 k-points, with a search for the band edges over many further k-points): 8 s on 16 vCPUs (Intel Xeon)."]}}